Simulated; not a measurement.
{"formula": "HoNiBi", "space_group": "F-43m", "property": "Seebeck coefficient against doping and temperature", "of": {"carriers": "holes"}, "method": {"name": "Boltzmann equation at a constant relaxation time, on HSE06's bands without spin–orbit coupling, as our own script fitted them to its levels and r²SCAN's", "program": "Our DFT code and BoltzTraP2 26.3.1", "known_error": "In our tests on 16 doped crystals with gaps under 1 eV in r²SCAN, it missed 66 measured coefficients by 20 μV/K in the median, and nine in ten by under 70. Those tests were with spin–orbit coupling."}, "notes": ["BoltzTraP2 interpolated the bands from 172 k-points that symmetry leaves distinct, and misses further points near the edges by about 2 meV.", "In an intermetallic compound of a transition metal, HSE06 can make the gap far too wide.", "The undoped values hang on the gap, and the coefficient above all on the assumption that electrons and holes have the same relaxation time. At 300 K they hold only for a perfect crystal, since a real one's defects can outnumber so few carriers.", "Each mass is that of one parabolic band with as many holes and the same conductivity or Seebeck coefficient. Those are of the holes alone, and count the undoped crystal's own among them.", "While one sign of carrier conducts, the coefficient depends on how the relaxation time changes with energy, and not on its length. The second set of values has scattering in proportion to the density of states, which in doped crystals missed measurements by more, nearly always falling short, and sometimes had the wrong sign.", "The highest power factor is sought among the dopings of 10¹⁷ to 10²¹ per cm³ that give the coefficient the carriers' own sign, and leave the Fermi level within 0.5 eV of the gap.", "Doping only moves the Fermi level in the static crystal's bands, which is crude at 10²¹ per cm³. Phonon drag and polarons are left out, and whether the crystal can be so doped or so heated isn't calculated.", "The remaining notes are on the crystal's structure and ground state.", "Ho is calculated as trivalent, with its 4f electrons held in the core, so their moment and levels are left out. Its PAW file is pslibrary's, regenerated with an added f projector that was set by agreement with VASP.", "Without spin–orbit coupling, the gap in r²SCAN of a compound of Pb, Bi or Po can be far wider than the real one, as it is in PbTe and Bi₂Te₃.", "The ground state's values with spin–orbit coupling are our DFT code's without it, plus the changes that VASP finds in r²SCAN, since our DFT code can't add it with our PAW files that hold 4f electrons in the core."], "caution": "Some of these results are doubtful; see the notes after them.", "structure": {"cell": {"a": 6.407}, "sites": [["Ho", "4a", 0, 0, 0], ["Ni", "4c", 0.25, 0.25, 0.25], ["Bi", "4b", 0.5, 0.5, 0.5]], "relaxed_in": "r²SCAN", "starting_structure": "a calculated one from the Materials Project"}, "values": {"net_doping_per_cm3": [1e+18, 1e+19, 1e+20, 1e+21], "seebeck_coefficient_microvolt_per_K": {"300 K": [419, 233, 80, 20], "600 K": [103, 242, 142, 41], "900 K": [44, 95, 173, 63]}, "seebeck_coefficient_with_scattering_by_density_of_states_microvolt_per_K": {"300 K": [376, 189, 49, 1], "600 K": [254, 242, 97, 5], "900 K": [174, 182, 129, 13]}, "conductivity_over_relaxation_time_1e18_per_ohm_m_s": {"300 K": [0.13, 1.2, 11, 76], "600 K": [0.83, 1.4, 11, 74], "900 K": [3.4, 3.7, 10, 72]}, "undoped_seebeck_coefficient_microvolt_per_K": {"300 K": 156, "600 K": 68, "900 K": 37}, "undoped_seebeck_coefficient_with_scattering_by_density_of_states_microvolt_per_K": {"300 K": 461, "600 K": 247, "900 K": 172}, "undoped_conductivity_over_relaxation_time_1e18_per_ohm_m_s": {"300 K": 0.019, "600 K": 0.8, "900 K": 3.4}, "undoped_carriers_of_each_sign_per_cm3": {"300 K": 9.8e+16, "600 K": 4.5e+18, "900 K": 2e+19}, "fermi_level_below_the_valence_band_top_eV": {"300 K": [-0.06, 0.0, 0.12, 0.49], "600 K": [-0.1, -0.05, 0.1, 0.48], "900 K": [-0.08, -0.07, 0.07, 0.46]}, "conductivity_mass_in_electron_masses": {"300 K": [0.23, 0.23, 0.25, 0.37], "600 K": [0.25, 0.25, 0.26, 0.38], "900 K": [0.27, 0.27, 0.28, 0.39]}, "seebeck_mass_in_electron_masses": {"300 K": [0.59, 0.59, 0.6, 0.67], "600 K": [0.6, 0.6, 0.61, 0.69], "900 K": [0.61, 0.61, 0.62, 0.71]}, "highest_power_factor_over_relaxation_time_1e10_W_per_m_K2_s": {"300 K": 8.2, "600 K": 21, "900 K": 36}, "doping_at_that_power_factor_per_cm3": {"300 K": 4e+19, "600 K": 1e+20, "900 K": 2e+20}, "seebeck_coefficient_at_that_power_factor_microvolt_per_K": {"300 K": 139, "600 K": 137, "900 K": 129}, "gap_of_these_bands_eV": 0.3}, "ground_state": {"method": "r²SCAN", "program": "our DFT code", "energy_above_hull_meV_per_atom": 0, "magnetic_order_without_4f_moments": "none"}, "notes_on_the_results": {"notes": ["The bands are r²SCAN's, corrected by a fit to HSE06's own levels at 58 k-points. Near the edges the fit misses a point that is left out of it by about 1 meV, on average.", "The bands have a gap of 0.30 eV, against a gap of 0.30 eV in r²SCAN. The 4f electrons of Ho are held in the core. That leaves out their moments, which would scatter the carriers, and their levels, which may lie in the gap and trap them.", "Within 0.3 eV of their top, the valence bands have maxima at Γ (one valley, shared by 3 bands).", "These bands leave out spin–orbit coupling, which our DFT code can't give with the PAW files that we made to hold 4f in the core. It would change the coefficient wherever it splits or moves a band's edge, and may well split the holes', which several bands share. In VASP's r²SCAN, the bands have a gap of 0.24 eV with it, and a gap of 0.30 eV without.", "The undoped crystal's own electrons and holes change the coefficient by 10 μV/K or more up to 10¹⁹ per cm³ at 600 K and up to 10²⁰ at 900 K, and the second set's often at heavier doping and lower temperature too. Those values hang on the gap, and on giving electrons and holes the same relaxation time.", "The remaining notes are on the crystal's structure and ground state.", "The ground state's band edges weren't searched for again with spin–orbit coupling, so its gap with that may be too wide."]}, "run_times": {"this_property": ["Our DFT code, r²SCAN single point with band energies, 5 runs (3 atoms, 7×7×7 k-mesh): from 5 s (bands at 29 k-points) to 8 s (bands at 79 k-points) on 4 vCPUs (AMD EPYC), summing to 30 s.", "Gaussian-process model of a hybrid's correction to the bands, 3 runs: 1 to 2 s each on 4 vCPUs (AMD EPYC), summing to 4 s.", "Our DFT code, HSE06 single point with band energies, 2 runs (3 atoms, 5×5×5 k-mesh, light settings): 64 s (bands at 20 k-points) and 68 s (bands at 28 k-points) on 16 vCPUs (AMD EPYC).", "BoltzTraP2, band interpolation and Boltzmann transport (3 atoms, 4 bands, 172 irreducible k-points): 11 s on 4 vCPUs (AMD EPYC).", "BoltzTraP2, band interpolation and search for valleys (3 atoms, 4 bands, 172 irreducible k-points): 9 s on 4 vCPUs (AMD EPYC).", "Together these used 39 vCPU-minutes."]}}